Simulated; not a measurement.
{"formula": "In3Sn3Bi", "space_group": "P-1", "property": "orbital make-up of the electronic states", "method": {"name": "r²SCAN, with Löwdin's projections of the states", "program": "our DFT code", "known_error": "In our tests on 61 crystals, our DFT code and VASP agreed within 0.05 eV on a centre and 1 point on a share nine times in ten, but another choice of orbitals often changes a share by 10 to 60% of itself, and typically moves a centre by 0.1 eV, or by 0.3 for an early metal's d and 0.7 for a metal's p."}, "notes": ["Our DFT code projects the states on free atoms' orbitals, made orthogonal by Löwdin's method, and our own script averages over energy, so counts and shares are approximate.", "A shell's centre is the mean energy of the middle 80% of its filled states, over all its element's atoms, and its marks are the means around their 10% and 90% points. Its count includes its share of the bonds, so a formally empty shell has one too.", "Energies are from the Fermi level, and states are counted down to −17 eV. A shell may have gaps between its marks, so its centre is a mean and needn't be a level. Weight in a distant band can pull a mark far out, and the centre too.", "Densities of states are of both spins, and are converged to about 5%, except beside narrow peaks and in dips. Those at the Fermi level are averaged over about 0.1 eV, so beside a steep edge they take in its tail.", "The rest of the states lies in shells that aren't named, such as most elements' outer s, or in no orbital, as between the atoms.", "These states are calculated without spin–orbit coupling, which would split Bi 6p, In 5p and Sn 5p.", "The remaining notes are on the crystal's structure and ground state.", "The crystal's structure is within 0.1 Å of space group C2/m.", "r²SCAN puts grey tin, the reference for Sn, about 0.1 eV per atom too far below white tin, the metal (against the real difference in Mehl et al., arXiv:2010.07168). So a metal's formation energy can be about 0.1 eV too high for each Sn atom, as our fit to measured intermetallics also finds, with a wide scatter. That changes its energy above the hull only where elemental Sn is a competing phase."], "caution": "The crystal's structure or ground state is in some doubt; see the notes after the results.", "structure": {"cell": {"a": 6.122, "b": 9.03, "c": 8.725, "alpha": 118.08, "beta": 89.94, "gamma": 109.75}, "sites": [["In", "2i", -0.0367, 0.4275, 0.2871], ["In", "2i", 0.2451, -0.0098, 0.9903], ["In", "2i", 0.1047, 0.7091, 0.1437], ["Sn", "2i", 0.1745, 0.8477, 0.5648], ["Sn", "2i", 0.3877, 0.2764, 0.8594], ["Sn", "2i", 0.5364, 0.5714, 0.7315], ["Bi", "2i", 0.3232, 0.1489, 0.4232]], "relaxed_in": "r²SCAN", "starting_structure": "a calculated one from the Alexandria database"}, "values": {"filled_shells": {"In 5s": {"electrons_per_atom": 1.3, "centre_eV": -4.92, "lower_mark_eV": -8.4, "upper_mark_eV": -1.5}, "In 5p": {"electrons_per_atom": 1.8, "centre_eV": -3.42, "lower_mark_eV": -8.6, "upper_mark_eV": -0.5}, "Sn 5s": {"electrons_per_atom": 1.6, "centre_eV": -6.72, "lower_mark_eV": -9.5, "upper_mark_eV": -2.2}, "Sn 5p": {"electrons_per_atom": 2.4, "centre_eV": -2.86, "lower_mark_eV": -7.9, "upper_mark_eV": -0.5}, "Bi 6s": {"electrons_per_atom": 1.8, "centre_eV": -10.85, "lower_mark_eV": -12.1, "upper_mark_eV": -5.0}, "Bi 6p": {"electrons_per_atom": 3.1, "centre_eV": -2.88, "lower_mark_eV": -7.3, "upper_mark_eV": -0.6}}, "states_at_the_fermi_level_per_eV_per_atom": 0.48, "mean_states_per_eV_per_atom_in_ranges_from_the_fermi_level": {"−1.5 to 0 eV": 0.54, "−0.3 to 0 eV": 0.51, "0 to 0.3 eV": 0.45, "0 to 1.5 eV": 0.46}, "shares_at_the_fermi_level_percent": {"Sn 5p": 38, "In 5p": 30, "Bi 6p": 15, "In 5s": 7, "Sn 5s": 6, "Bi 6s": 1, "the rest": 2}, "states_at_the_fermi_level_per_eV_per_atom_of_its_element": {"In 5s": 0.073, "In 5p": 0.34, "Sn 5s": 0.072, "Sn 5p": 0.42, "Bi 6s": 0.045, "Bi 6p": 0.51}}, "ground_state": {"method": "r²SCAN", "program": "our DFT code", "energy_above_hull_meV_per_atom": 100, "magnetic_order": "none"}, "notes_on_the_results": {"notes": ["Within 1.5 eV of the Fermi level the density of states, per eV and atom and averaged over about 0.1 eV, is highest (0.59) at −1.05 eV. Within 1.5 eV of the Fermi level it is lowest (0.41) at +0.40 eV.", "The remaining notes are on the crystal's structure and ground state.", "The crystal's relaxation moved far from the starting structure."]}, "run_times": {"this_property": ["Our DFT code, r²SCAN single point with density of states (14 atoms, 175 k-points, 972-point k-mesh for the density of states): 94 s on 16 vCPUs (AMD EPYC)."]}}